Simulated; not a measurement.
{"formula": "Ag2O", "space_group": "Ibam", "property": "Bader charges", "method": {"name": "r²SCAN, with Bader's analysis of the density", "program": "our DFT code", "known_error": "In our tests on over 100 crystals, our DFT code's and VASP's mean charges of an element differed by 0.01 e in the median, and by about 0.3 e at most, in perchlorates, where our DFT code's match a calculation with all the electrons."}, "notes": ["Sites are numbered by element in the order of the structure's list, and are given only where an element's atoms differ by 0.05 e or more.", "A Bader charge is not an oxidation state: in a salt it's usually smaller, and in an alloy it also counts how the atoms share the space.", "Our own script averages the atoms' charges, and gives any maximum of the density on a bond between two like atoms of a non-metal or metalloid to those atoms.", "The remaining notes are on the crystal's structure and ground state.", "r²SCAN puts Cu's and Ag's filled d levels too high, so such a compound's gap is typically 0.8 to 1.5 eV too narrow, and can close."], "structure": {"cell": {"a": 6.641, "b": 9.551, "c": 6.255}, "sites": [["Ag", "4a", 0, 0, 0.25], ["Ag", "4d", 0.5, 0, 0], ["Ag", "8e", 0.25, 0.25, 0.25], ["O", "8j", 0.2241, 0.1057, 0]], "relaxed_in": "r²SCAN", "starting_structure": "a calculated one from the Materials Project"}, "values": {"mean_charges_e": {"Ag": 0.5, "O": -1.01}, "charges_of_unlike_sites_e": {"Ag1": 0.58, "Ag2": 0.48, "Ag3": 0.48}, "mean_basin_volumes_Å3": {"Ag": 19.2, "O": 11.2}}, "ground_state": {"method": "r²SCAN", "program": "our DFT code", "energy_above_hull_meV_per_atom": 16, "magnetic_order": "none"}, "notes_on_the_results": {"notes": ["The remaining notes are on the crystal's structure and ground state.", "The crystal lies 16 meV per atom above another structure of this formula, a measured one (COD 1010486) in space group Pn-3m."]}, "run_times": {"this_property": ["Our DFT code, r²SCAN single point with Bader charges (12 atoms, 192 k-points): 28 s on 4 vCPUs (Intel Xeon)."]}}